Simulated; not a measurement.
{"formula": "Fe5Se4", "space_group": "I4/m", "property": "electric field gradients and quadrupole couplings", "method": {"name": "r²SCAN", "program": "dft", "known_error": "In our tests on 74 crystals, none a known magnet or with a U, 83 quadrupole couplings lay typically 10% from the measured ones, but small ones can be far off, and in four salts with nearly degenerate d orbitals Fe's Mössbauer splittings were mostly 1.6 to 3 times too large."}, "notes": ["The gradients are for atoms at rest. Vzz is the tensor's principal value of largest size. A site's number counts its element's sites in the structure's order.", "The gradients are those of the magnetic state, whose order, uneven filling of the orbitals or slight distortion can give a site a gradient or an asymmetry that the structure's symmetry forbids. Where it makes a site's atoms differ, the largest is given.", "The remaining notes are on the crystal's structure and ground state.", "r²SCAN can give a metal moments that are too large, or that the real one lacks, and can choose the wrong order.", "r²SCAN puts the magnetic metals Cr, Fe and Co too low in energy beside many of their compounds, so this crystal's energy above the hull may be too high."], "caution": "Some of these results are doubtful; see the notes after them.", "structure": {"cell": {"a": 8.866, "c": 3.903}, "sites": [["Fe", "2a", 0, 0, 0], ["Fe", "8h", 0.3335, 0.3971, 0], ["Se", "8h", 0.0678, 0.2725, 0]], "relaxed_in": "r²SCAN", "starting_structure": "a calculated one from the Alexandria database"}, "values": {"sites": {"Fe1": {"Vzz_1e21_V_per_m2": -11.3, "asymmetry": 0.0, "Vzz_axis": "along c"}, "Fe2": {"Vzz_1e21_V_per_m2": 1.5, "asymmetry": 0.93, "Vzz_axis": "along c"}, "Se": {"Vzz_1e21_V_per_m2": -14.6, "asymmetry": 0.44}}}, "ground_state": {"method": "r²SCAN", "program": "dft", "energy_above_hull_meV_per_atom": 100, "magnetic_order": "antiferromagnetic"}, "notes_on_the_results": {"notes": ["By Löwdin's projections, Fe1's d orbitals hold 6.78 electrons, and dxy + dx²−y² − (dxz + dyz)/2 − dz² is −0.48, with z along the axis of Vzz; Fe2's d orbitals hold 6.66 electrons, and dxy + dx²−y² − (dxz + dyz)/2 − dz² is +0.08, with z along the axis of Vzz. These counts move charge from anions to cations, so they compare only between sites with like neighbours, and to about 0.03 electron. A positive imbalance makes Vzz more positive, but uneven p orbitals, which aren't counted, often outweigh it.", "At Se, a coarser mesh of k-points may change the gradient by up to a quarter, or by 0.04 × 10²¹ V/m² where it is small.", "Where the asymmetry is near 1, Vzz's sign and axis say little."]}, "run_times": {"this_property": ["r²SCAN single point with electric field gradients, 2 runs (18 atoms, spin-polarised): 29 s (288 k-points) and 67 s (600 k-points) on 16 vCPUs.", "r²SCAN single point (18 atoms, 324 k-points, spin-polarised): 82 s on 16 vCPUs (Intel Xeon).", "Together these used 47 vCPU-minutes."]}}